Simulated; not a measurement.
{"material": "amorphous Hf₅₁Al₃₆Zr₁₃ oxide", "family": "amorphous high-κ oxides", "design": {"base": "Hf", "second": "Al", "second_percent": 36, "third": "Zr", "third_percent": 13, "fourth": null, "fourth_percent": 0, "nitrogen": 0}, "nominal_atomic_percent": {"Al": 12.77, "Hf": 18.09, "O": 64.54, "Zr": 4.61}, "method": "The learned potential PET-MAD-S 1.6 cooled 6 melts of about 100 atoms (starting temperature 4000 to 4500 K) at 88 to 99 K/ps, with its pressure corrected to DFT's, to 45% of their starting temperature, and then to 300 K in a few ps. r²SCAN+rVV10 then relaxed each glass's atoms and volume at 0 K. Springs kept the hot anions from pairing. So fast a quench leaves more disorder than a real glass has, and the composition may really crystallise or unmix. VASP then calculated the cells in r²SCAN+rVV10 at one k-point, without spin. A learned potential proposes how the ions follow a strain or a field, and directions in which it slides are pinned. That can leave one cell's modulus a fifth too high. The moduli are Voigt's averages, an upper bound. Neighbours are counted within 1.32 times the cation's usual distance to its three nearest anions, and their means are over the cations. The mean bond length averages each kind of bond's median. The formation energy is from the elements' crystals and molecules, with no correction. The electrons' responses are plain r²SCAN's. The spectrum is of independent electrons on a finer mesh, with the empty bands raised by HSE06's shift. Tauc's line is fitted where α is 30,000 to 200,000 per cm, and no gap is given where it ends well below the cells' lowest transitions. The index is at 633 nm, from ε∞ in a finite field, with that spectrum's dispersion.", "check_against_measurements": {"summary": "Against measurements on dense films and bulk glasses of oxides and oxynitrides, this method's mean error, and its root-mean-square error in a change, were: density 1% low and 5% (45 cases); Young's modulus 18% low and 21% (29 cases); index 1% high and 3% (34 cases); dielectric constant κ 3% low and 37% (76 cases); Tauc gap 13% low and 23% (31 cases, and 1 with no value). Over amorphous materials of all sorts, they were 1% high and 2% for 50 bond lengths, and 1% high and 13% for 53 coordination numbers. No formation energy or thermal conductivity was compared.", "properties": {"density": {"bar": "met", "least_change_taken_as_resolved": "12%"}, "Young's modulus": {"bar": "missed, with an error in a change of 21% (23% among films), against a bar of 11% and 64% for predicting no change", "least_change_taken_as_resolved": "26%"}, "refractive index": {"bar": "missed, with an error in a change of 4.1% among films, against a bar of 3.5% and 19% for predicting no change", "least_change_taken_as_resolved": "7%"}, "dielectric constant κ": {"bar": "missed, with an error in a change of 37% (45% among films), against a bar of 15% and 90% for predicting no change", "least_change_taken_as_resolved": "57%"}, "Tauc gap": {"bar": "missed, with an error in a change of 23%, against a bar of 9% and 39% for predicting no change", "least_change_taken_as_resolved": "26%"}, "mean bond length": {"bar": "missed, with an error in a change of 2.7% among films, against a bar of 2% and 22% for predicting no change", "least_change_taken_as_resolved": "4%"}, "mean coordination number": {"bar": "missed, with an error in a change of 13% (15% among films), against a bar of 10% and 69% for predicting no change", "least_change_taken_as_resolved": "17%"}}}, "density_g_per_cm3": {"mean": 7.064, "standard_error": 0.094, "cells": 6}, "youngs_modulus_gpa": {"mean": 156.579, "standard_error": 7.382, "cells": 6}, "refractive_index": {"mean": 1.992, "standard_error": 0.012, "cells": 4}, "static_dielectric_constant": {"mean": 16.45, "standard_error": 0.517, "cells": 4}, "tauc_gap_ev": {"mean": 5.502, "standard_error": 0.019, "cells": 4}, "mean_coordination": {"mean": 5.84, "standard_error": 0.074, "cells": 6}, "mean_bond_length_angstrom": {"mean": 2.026, "standard_error": 0.004, "cells": 6}, "formation_energy_ev_per_atom": {"mean": -3.547, "standard_error": 0.012, "cells": 6}, "neighbours": {"Al": {"O": {"number": 4.75, "median_distance_angstrom": 1.82}}, "Hf": {"O": {"number": 6.426, "median_distance_angstrom": 2.109}}, "O": {"Al": {"number": 0.935, "median_distance_angstrom": 1.82}, "Hf": {"number": 1.798, "median_distance_angstrom": 2.109}, "Zr": {"number": 0.474, "median_distance_angstrom": 2.115}}, "Zr": {"O": {"number": 6.536, "median_distance_angstrom": 2.115}}}, "spectrum": {"note": "Near and below the gap it includes the defect states that so fast a quench leaves.", "photon_energy_ev": [4.5, 5.0, 5.5, 6.0, 6.5, 7.0, 7.5, 8.0, 8.5], "epsilon_2": [0.0, 0.001, 0.039, 0.284, 0.993, 2.045, 3.203, 4.057, 4.548]}, "notes_on_the_results": {"remarks": ["HSE06's highest filled and lowest empty levels at Γ, which may be a defect's, lie 5.34, 5.50, 5.42, 5.03 eV apart in the cells. It puts the six levels on each side of the gap 1.16 eV further apart, on average, than r²SCAN does.", "Tauc's line is fitted to the cells' mean r²SCAN spectrum of independent electrons, raised by that much, where α is 30,000 to 200,000 cm⁻¹. α first reaches 10,000 cm⁻¹ at 5.75 eV and 100,000 cm⁻¹ at 6.40 eV.", "The cells' own indices are 1.979, 1.980, 1.982, 2.028, and those cells' mean density is 7.148 g/cm³."]}, "run_times": ["melt and quench on the learned potential PET-MAD-S 1.6 (with VASP's single points, to correct its pressure), 6 runs (99 to 101 atoms): 4,683 to 7,571 s each on 4 vCPUs (AMD EPYC).", "r²SCAN+rVV10 relaxation in VASP, 6 runs (99 to 101 atoms): 208 to 364 s each on 16 vCPUs (AMD EPYC, Intel Xeon).", "r²SCAN response to a field in VASP, 4 runs (99 to 101 atoms): 1,119 to 1,596 s each on 16 vCPUs (AMD EPYC).", "r²SCAN+rVV10 force constants in VASP, 4 runs (99 to 101 atoms): 543 to 737 s each on 16 vCPUs (AMD EPYC).", "r²SCAN+rVV10 elastic constants in VASP, 6 runs (99 to 101 atoms): 665 to 1,148 s each on 16 vCPUs (AMD EPYC, Intel Xeon).", "HSE06 levels in VASP, 4 runs (99 to 101 atoms): 170 to 368 s each on 16 vCPUs (AMD EPYC, Intel Xeon).", "r²SCAN optical spectrum in VASP, 4 runs (99 to 101 atoms): 454 to 748 s each on 16 vCPUs (AMD EPYC)."]}